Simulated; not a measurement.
{"formula": "Rh5PdPt6", "space_group": "Immm", "property": "magnetic moments under pressure", "method": {"name": "r²SCAN, from cells of slightly less and more volume with the shape and atoms relaxed, at 0 K", "program": "dft", "known_error": "In our tests of r²SCAN on three strongly magnetic metals, the net moment's fall with pressure was within 12% of the measured one in two of them, but three times too small in YFe₂, and in 29 crystals whose d ln m/d ln V was 1 or more, another meta-GGA found no magnetic order in half, and typically differed by a factor of two in the rest."}, "notes": ["The values leave out spin–orbit coupling.", "The remaining notes are on the crystal's structure and ground state.", "The magnetic orders were compared without spin–orbit coupling, which is strong on Rh, and can change which is lowest.", "r²SCAN can give a metal moments that are too large, or that the real one lacks, and can choose the wrong order."], "values": {"log_moment_slope_with_log_volume": 11.1, "hydrostatic_bulk_modulus_GPa": 225}, "structure": {"cell": {"a": 3.874, "b": 7.816, "c": 11.644}, "sites": [["Rh", "2a", 0, 0, 0], ["Rh", "4i", 0, 0, 0.331], ["Rh", "4j", 0.5, 0, 0.168], ["Pd", "2d", 0.5, 0, 0.5], ["Pt", "4h", 0, 0.2527, 0.5], ["Pt", "8l", 0, 0.2486, 0.167]], "relaxed_in": "r²SCAN", "starting_structure": "a calculated one from the Alexandria database"}, "ground_state": {"method": "r²SCAN", "program": "dft", "energy_above_hull_meV_per_atom": 12, "magnetic_order": "ferromagnetic"}, "notes_on_the_results": {"notes": ["With 2% less and more volume (steps of 0.02 in ln V), and the shape and atoms relaxed, in the same magnetic order, the pressure changes by +4.76 and −4.25 GPa, which is a bulk modulus of 225 GPa. Each 1% of volume changes a by 0.27%, b by 0.43% and c by 0.30%.", "The integral of the spin density's size, which is 0.56 μB per atom, changes by −24.72% when squeezed and by +19.50% when stretched, so d ln m/d ln V is 11.06. The net moment changes by −1.523 and +1.196 μB per formula unit.", "The remaining notes are on the crystal's structure and ground state.", "Spin–orbit coupling takes the ground state's largest spin moment from 0.76 to 0.46 μB."]}, "run_times": {"this_property": ["r²SCAN relaxation in a fixed cell, 7 runs (12 atoms, 540 k-points, spin-polarised): from 34 s (1 step) to 81 s (3 steps) on 16 vCPUs (Intel Xeon), summing to 7.6 min."]}}